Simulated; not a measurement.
{"subject": "Diffusion of Ru along the Σ9 (114)[1-10] symmetric tilt boundary of Ir (fcc)", "series": ["Solutes and the host's own atoms diffusing along the Σ9 (114)[1-10] symmetric tilt boundary of Ir (fcc), in which the moving element changes", "Diffusion of Ru along grain boundaries of Ir (fcc), in which the boundary changes", "Diffusion of Ru along the Σ9 (114)[1-10] symmetric tilt boundary of metals, in which the host changes"], "method": "Plane-wave PAW r²SCAN, at a cutoff of 570 eV, with no spin–orbit coupling, zero-point energy, tunnelling or entropy. The periodic cell has 200 sites and one defect, 10.9 Å from its images. Its size is fixed, as are the atoms at its second boundary, 11.6 Å away. The perfect crystal's cell has 108 sites, and meshes that are about as dense. A learned potential proposed the defect's forms and the hops between them, some of several atoms at once, within about 4.5 Å of the boundary. An optimiser of ours then relaxed on r²SCAN's forces the forms that might be lowest, and the forms and saddles of the lowest routes, aiming at 0.03 eV/Å, on 4 k-points and with a Gaussian smearing of 0.25 eV. Those runs had no spin. It passed by those of the host's hops that the potential, corrected by the case's DFT results, put about 0.3 eV or more under their route's top. For some lesser hop it found only a path that stays under the route's top, and no saddle. Hops in which atoms pass from site to site in a ring round the cell were left out. Each relaxed hop was traced from end to end, in steps that move no atom by more than about 1 Å, so a short one may have no points but its ends and its top. No frequencies were calculated. Each energy is a single point on 21 k-points, with a search for lower electronic states, extrapolated from a smearing of 0.15 eV. There the program solves a few k-points and interpolates to the rest, and the search's trials take a coarser mesh. The other methods are such single points on r²SCAN's deciding structures, on 21 k-points, scaled to their own volume of Ir: PBEsol (360 eV, lengths × 0.9959) and RPBE (360 eV, lengths × 1.011). Lengths, charges and moments are r²SCAN's. A route is a chain of hops that carries Ru on without end, at least partly along the named direction, and its migration barrier is its highest point over that defect's lowest form. A guest and its vacancy or extra atom travel together, within about half the cell's width, so routes on which they part are left out. Each activation energy counts from the lowest state in its own cell, so where the boundary binds the mover it can have a higher one than the crystal and still carry more. An activation energy adds the cost of forming that defect from the lowest state of Ru in the same cell, with the host's atoms taken from or given to the perfect crystal.", "known_errors": "In random cases without a gap, a second search, twice as hard and on another potential, changed the easiest direction's value by 0.03 eV on average (2% of the mean value), and by over 0.1 eV in 4 of 32, and the other direction's by 0.02 eV on average (1% of the mean value), and by over 0.1 eV in 3 of 32. In tests, mostly of metals' grain boundaries, a new search in a cell of about twice the area changed the easiest direction's value by 0.15 eV on average (8% of the mean value), and by over 0.1 eV in 7 of 12, and the other direction's by 0.13 eV on average (6% of the mean value), and by over 0.1 eV in 3 of 11. One ordered boundary or interface at 0 K isn't a real one, which is more disordered and has many routes.", "lab_check": "This sort missed its lab check, of activation energies in metals. Differences between guests in one metal were off by 0.41 eV, or 148% of their measured size. Differences between metals' self-diffusion were off by 0.50 eV, or 54% of their measured size. Most guests' measurements are of the triple product, which includes segregation, and were compared with the route's top over the guest in the perfect crystal. The median of three of our higher-energy boundaries stood for a polycrystal. Each was taken in its easiest direction, though a real polycrystal needs the harder ones too.", "clean_boundary": {"method": "r²SCAN", "crystal": "fcc", "sigma": 9, "disorientation_deg": 38.94, "energy_J_m2": 1.63, "excess_volume_A": 0.31, "work_of_separation_J_m2": 4.76, "roomiest_hole_radius_A": 2.07, "roomiest_hole_radius_in_the_bulk_A": 1.92, "repeat_in_coincidence_cells": 1, "found_by": "A search of 18,417 trials on interatomic potentials, ranked by the learned PET-MAD, varied the grains' slide, the boundary's number of atoms and its repeat, at the crystal's composition. r²SCAN relaxed the lowest candidates, and this is the lowest of those that ended soundly, or the simplest that ties with it. Another form lies within 3% of its energy."}, "doubts": ["Some of these results are doubtful; see the notes after them."], "in_the_perfect_crystal": [{"defect": "Ru on a site", "searched": {"PET-MAD": {"starts": 5, "forms": 1}, "r²SCAN": {"forms": 1}}, "forms": [{"form": "A", "Ru": {"neighbours_A": {"Ir": [2.71, 2.71, 2.71, 2.71, 2.71, 2.71, 2.71, 2.71, 2.71, 2.71, 2.71, 2.71]}, "next_atom_beyond_those_A": 3.84, "Voronoi_volume_A3": 14.0, "from_the_nearest_Ir_site_A": 0.0, "Bader_charge_e": 0.38}, "over_the_lowest_form_eV": {"r²SCAN": 0.0}}], "lowest_form_over_the_lowest_state_of_Ru_here_eV": {"r²SCAN": 0.0, "PBEsol": 0.0, "RPBE": 0.0}}, {"defect": "Ru in place of Ir, with one Ir vacancy", "searched": {"PET-MAD": {"starts": 20, "forms": 5, "paths": 9}, "r²SCAN": {"forms": 5, "paths": 2}}, "forms": [{"form": "A", "Ru": {"neighbours_A": {"Ir": [2.7, 2.7, 2.7, 2.7, 2.71, 2.71, 2.72, 2.72, 2.72, 2.72, 2.73, 2.73]}, "next_atom_beyond_those_A": 3.83, "Voronoi_volume_A3": 14.1, "from_the_nearest_Ir_site_A": 0.02, "Bader_charge_e": 0.4}, "emptiest_Ir_site_before_it_was_emptied": {"neighbours_A": {"Ir": [2.72, 2.72, 2.72, 2.72, 2.72, 2.72, 2.72, 2.72, 2.72, 2.72, 2.72, 2.72]}, "next_atom_beyond_those_A": 3.84, "Voronoi_volume_A3": 14.2}, "nearest_atom_to_that_site_now_A": 2.68, "Ru_to_that_A": 5.42, "over_the_lowest_form_eV": {"r²SCAN": 0.0}}, {"form": "B", "Ru": {"neighbours_A": {"Ir": [2.71, 2.71, 2.71, 2.71, 2.71, 2.71, 2.71, 2.71, 2.71, 2.71, 2.73, 2.73]}, "next_atom_beyond_those_A": 3.84, "Voronoi_volume_A3": 14.1, "from_the_nearest_Ir_site_A": 0.0, "Bader_charge_e": 0.38}, "emptiest_Ir_site_before_it_was_emptied": {"neighbours_A": {"Ir": [2.72, 2.72, 2.72, 2.72, 2.72, 2.72, 2.72, 2.72, 2.72, 2.72, 2.72, 2.72]}, "next_atom_beyond_those_A": 3.84, "Voronoi_volume_A3": 14.2}, "nearest_atom_to_that_site_now_A": 2.68, "Ru_to_that_A": 6.08, "over_the_lowest_form_eV": {"r²SCAN": 0.03}}, {"form": "C", "Ru": {"neighbours_A": {"Ir": [2.67, 2.68, 2.68, 2.68, 2.69, 2.69, 2.7, 2.72, 2.72, 2.72, 2.72]}, "next_atom_beyond_those_A": 3.8, "Voronoi_volume_A3": 14.9, "from_the_nearest_Ir_site_A": 0.02, "Bader_charge_e": 0.39}, "emptiest_Ir_site_before_it_was_emptied": {"neighbours_A": {"Ir": [2.72, 2.72, 2.72, 2.72, 2.72, 2.72, 2.72, 2.72, 2.72, 2.72, 2.72, 2.72]}, "next_atom_beyond_those_A": 3.84, "Voronoi_volume_A3": 14.2}, "nearest_atom_to_that_site_now_A": 2.67, "Ru_to_that_A": 2.7, "over_the_lowest_form_eV": {"r²SCAN": 0.14}}], "lowest_form_over_the_lowest_state_of_Ru_here_eV": {"r²SCAN": 1.66, "PBEsol": 1.9, "RPBE": 1.57}, "main_hops": [{"hop": 1, "between_forms": ["C", "C"], "atoms_that_move_A": [["Ru", 2.68]], "Ru_at_the_top": {"neighbours_A": {"Ir": [2.47, 2.47, 2.47, 2.47, 2.92, 2.92, 2.93, 2.93]}, "next_atom_beyond_those_A": 3.58, "Voronoi_volume_A3": 17.6, "Bader_charge_e": 0.53, "moment_muB": 1.6}, "top_over_its_two_ends_eV": {"r²SCAN": [2.61, 2.61]}, "top_over_the_lowest_form_eV": {"r²SCAN": 2.76}}], "lowest_route_in_any_direction": {"hops_in_a_repeat": 4, "repeat_A": 2.72, "highest_hop": 1, "migration_barrier_eV": {"r²SCAN": 2.76, "PBEsol": 3.0, "RPBE": 2.68}}}, {"defect": "Ru as an interstitial, or on a site beside an interstitial Ir atom", "not_calculated": "The learned potential put this defect's forms, and any routes that it found, over 1 eV above another's."}], "at_the_boundary": [{"defect": "Ru on a site", "searched": {"PET-MAD": {"starts": 35, "forms": 19}, "r²SCAN": {"forms": 10}}, "forms": [{"form": "A", "Ru": {"height_A": 3.95, "neighbours_A": {"Ir": [2.65, 2.65, 2.66, 2.66, 2.67, 2.68, 2.71, 2.71, 2.71, 2.71, 2.76, 2.77]}, "next_atom_beyond_those_A": 3.75, "Voronoi_volume_A3": 13.8, "from_the_nearest_Ir_site_A": 0.01, "Bader_charge_e": 0.39}, "over_the_lowest_form_eV": {"r²SCAN": 0.0}}, {"form": "B", "Ru": {"height_A": 3.11, "neighbours_A": {"Ir": [2.68, 2.68, 2.69, 2.7, 2.7, 2.7, 2.7, 2.73, 2.73, 2.73, 2.74, 2.74]}, "next_atom_beyond_those_A": 3.84, "Voronoi_volume_A3": 14.1, "from_the_nearest_Ir_site_A": 0.01, "Bader_charge_e": 0.39}, "over_the_lowest_form_eV": {"r²SCAN": 0.02}}, {"form": "C", "Ru": {"height_A": 2.21, "neighbours_A": {"Ir": [2.7, 2.7, 2.71, 2.71, 2.71, 2.72, 2.72, 2.74, 2.76, 2.76, 3.0]}, "next_atom_beyond_those_A": 3.62, "Voronoi_volume_A3": 15.6, "from_the_nearest_Ir_site_A": 0.01, "Bader_charge_e": 0.41}, "over_the_lowest_form_eV": {"r²SCAN": 0.08}}], "lowest_form_over_the_lowest_state_of_Ru_here_eV": {"r²SCAN": 0.0, "PBEsol": 0.0, "RPBE": 0.0}}, {"defect": "Ru in place of Ir, with one Ir vacancy", "searched": {"PET-MAD": {"starts": 292, "forms": 286, "paths": 602}, "r²SCAN": {"forms": 40, "paths": 26, "further_tops_looked_at": 7}}, "forms": [{"form": "A", "Ru": {"height_A": 3.96, "neighbours_A": {"Ir": [2.62, 2.65, 2.65, 2.67, 2.68, 2.68, 2.69, 2.7, 2.71, 2.73, 2.75, 2.77]}, "next_atom_beyond_those_A": 3.74, "Voronoi_volume_A3": 13.8, "from_the_nearest_Ir_site_A": 0.0, "Bader_charge_e": 0.39}, "emptiest_Ir_site_before_it_was_emptied": {"height_A": 2.72, "neighbours_A": {"Ir": [2.61, 2.61, 2.64, 2.65, 2.65, 2.66, 2.66, 2.66, 2.72, 2.72, 2.84]}, "next_atom_beyond_those_A": 3.71, "Voronoi_volume_A3": 14.2}, "nearest_atom_to_that_site_now_A": 2.5, "Ru_to_that_A": 4.68, "over_the_lowest_form_eV": {"r²SCAN": 0.0}}, {"form": "B", "Ru": {"height_A": 4.15, "neighbours_A": {"Ir": [2.62, 2.62, 2.66, 2.67, 2.7, 2.71, 2.72, 2.73, 2.73, 2.75, 2.76, 2.82]}, "next_atom_beyond_those_A": 3.74, "Voronoi_volume_A3": 14.0, "from_the_nearest_Ir_site_A": 0.0, "Bader_charge_e": 0.37}, "emptiest_Ir_site_before_it_was_emptied": {"height_A": 3.01, "neighbours_A": {"Ir": [2.56, 2.63, 2.63, 2.66, 2.66, 2.68, 2.68, 2.72, 2.72, 2.72, 2.82]}, "next_atom_beyond_those_A": 3.66, "Voronoi_volume_A3": 14.2}, "nearest_atom_to_that_site_now_A": 2.44, "Ru_to_that_A": 4.66, "over_the_lowest_form_eV": {"r²SCAN": 0.05}}, {"form": "C", "Ru": {"height_A": 0.48, "neighbours_A": {"Ir": [2.49, 2.58, 2.59, 2.63, 2.66, 2.68, 2.71, 2.73, 2.78, 2.89]}, "next_atom_beyond_those_A": 3.66, "Voronoi_volume_A3": 15.1, "from_the_nearest_Ir_site_A": 0.03, "Bader_charge_e": 0.35}, "emptiest_Ir_site_before_it_was_emptied": {"height_A": 1.62, "neighbours_A": {"Ir": [2.61, 2.61, 2.63, 2.63, 2.68, 2.68, 2.7, 2.72, 2.72, 2.77, 2.77]}, "next_atom_beyond_those_A": 3.67, "Voronoi_volume_A3": 14.3}, "nearest_atom_to_that_site_now_A": 2.51, "Ru_to_that_A": 2.77, "over_the_lowest_form_eV": {"r²SCAN": 0.37}}, {"form": "D", "Ru": {"height_A": 2.2, "neighbours_A": {"Ir": [2.71, 2.71, 2.71, 2.71, 2.72, 2.73, 2.73, 2.77, 2.77, 2.98]}, "next_atom_beyond_those_A": 3.52, "Voronoi_volume_A3": 17.3, "from_the_nearest_Ir_site_A": 0.01, "Bader_charge_e": 0.42}, "emptiest_Ir_site_before_it_was_emptied": {"height_A": 2.2, "neighbours_A": {"Ir": [2.7, 2.7, 2.7, 2.72, 2.72, 2.74, 2.75, 2.75, 2.77, 2.77, 3.0]}, "next_atom_beyond_those_A": 3.62, "Voronoi_volume_A3": 15.8}, "nearest_atom_to_that_site_now_A": 2.68, "Ru_to_that_A": 2.71, "over_the_lowest_form_eV": {"r²SCAN": 0.4}}, {"form": "E", "Ru": {"height_A": 1.63, "neighbours_A": {"Ir": [2.56, 2.58, 2.59, 2.6, 2.64, 2.64, 2.67, 2.69, 2.73, 2.76]}, "next_atom_beyond_those_A": 3.64, "Voronoi_volume_A3": 14.6, "from_the_nearest_Ir_site_A": 0.05, "Bader_charge_e": 0.33}, "emptiest_Ir_site_before_it_was_emptied": {"height_A": 1.62, "neighbours_A": {"Ir": [2.61, 2.61, 2.63, 2.63, 2.68, 2.68, 2.7, 2.72, 2.72, 2.77, 2.77]}, "next_atom_beyond_those_A": 3.67, "Voronoi_volume_A3": 14.3}, "nearest_atom_to_that_site_now_A": 2.51, "Ru_to_that_A": 2.75, "over_the_lowest_form_eV": {"r²SCAN": 0.41}}, {"form": "F", "Ru": {"height_A": 1.61, "neighbours_A": {"Ir": [2.56, 2.58, 2.6, 2.61, 2.62, 2.65, 2.69, 2.72, 2.73, 2.75]}, "next_atom_beyond_those_A": 3.61, "Voronoi_volume_A3": 14.9, "from_the_nearest_Ir_site_A": 0.03, "Bader_charge_e": 0.34}, "emptiest_Ir_site_before_it_was_emptied": {"height_A": 0.46, "neighbours_A": {"Ir": [2.56, 2.61, 2.61, 2.65, 2.72, 2.72, 2.72, 2.72, 2.77, 2.77, 2.93]}, "next_atom_beyond_those_A": 3.66, "Voronoi_volume_A3": 14.6}, "nearest_atom_to_that_site_now_A": 2.46, "Ru_to_that_A": 2.74, "over_the_lowest_form_eV": {"r²SCAN": 0.53}}, {"form": "G", "Ru": {"height_A": 2.12, "neighbours_A": {"Ir": [2.7, 2.73, 2.73, 2.74, 2.76, 2.78, 2.78, 2.79, 2.79, 2.79, 2.96, 3.15, 3.35]}, "next_atom_beyond_those_A": 3.81, "Voronoi_volume_A3": 15.7, "from_the_nearest_Ir_site_A": 0.09, "Bader_charge_e": 0.39}, "emptiest_Ir_site_before_it_was_emptied": {"height_A": 0.78, "neighbours_A": {"Ir": [2.65, 2.67, 2.67, 2.69, 2.69, 2.72, 2.72, 2.83, 2.83, 2.84, 3.0]}, "next_atom_beyond_those_A": 3.8, "Voronoi_volume_A3": 15.6}, "nearest_atom_to_that_site_now_A": 2.16, "Ru_to_that_A": 3.98, "over_the_lowest_form_eV": {"r²SCAN": 0.73}}, {"form": "H", "Ru": {"height_A": 1.6, "neighbours_A": {"Ir": [2.65, 2.65, 2.7, 2.71, 2.71, 2.77, 2.77, 2.95]}, "next_atom_beyond_those_A": 3.42, "Voronoi_volume_A3": 19.4, "from_the_nearest_Ir_site_A": 1.51, "Bader_charge_e": 0.48, "moment_muB": 1.15}, "emptiest_Ir_site_before_it_was_emptied": {"height_A": 2.2, "neighbours_A": {"Ir": [2.7, 2.7, 2.7, 2.72, 2.72, 2.74, 2.75, 2.75, 2.77, 2.77, 3.0]}, "next_atom_beyond_those_A": 3.62, "Voronoi_volume_A3": 15.8}, "nearest_atom_to_that_site_now_A": 1.51, "Ru_to_that_A": 1.51, "over_the_lowest_form_eV": {"r²SCAN": 1.08}}], "lowest_form_over_the_lowest_state_of_Ru_here_eV": {"r²SCAN": 1.19, "PBEsol": 1.41, "RPBE": 1.14}, "main_hops": [{"hop": 1, "between_forms": ["D", "H"], "atoms_that_move_A": [["Ru", 1.49]], "Ru_at_the_top": {"height_A": 1.82, "neighbours_A": {"Ir": [2.65, 2.66, 2.66, 2.76, 2.81, 2.82, 3.03, 3.05, 3.21, 3.22]}, "next_atom_beyond_those_A": 3.44, "Voronoi_volume_A3": 19.5, "Bader_charge_e": 0.55, "moment_muB": 1.78}, "top_over_its_two_ends_eV": {"r²SCAN": [0.83, 0.15]}, "top_over_the_lowest_form_eV": {"r²SCAN": 1.23}}, {"hop": 2, "between_forms": ["G", "D"], "atoms_that_move_A": [["Ir", 2.72]], "Ir_at_the_top": {"height_A": 0.08, "neighbours_A": {"Ir": [2.61, 2.62, 2.62, 2.63, 2.71, 2.73, 3.0]}, "next_atom_beyond_those_A": 3.3, "Voronoi_volume_A3": 19.0, "Bader_charge_e": 0.05}, "top_over_its_two_ends_eV": {"r²SCAN": [0.79, 1.11]}, "top_over_the_lowest_form_eV": {"r²SCAN": 1.51}}, {"hop": 3, "between_forms": ["one that isn't listed", "one that isn't listed"], "atoms_that_move_A": [["Ru", 2.62]], "Ru_at_the_top": {"height_A": 1.14, "neighbours_A": {"Ir": [2.57, 2.57, 2.63, 2.63, 2.83, 2.84, 3.01, 3.04, 3.16, 3.16]}, "next_atom_beyond_those_A": 3.61, "Voronoi_volume_A3": 18.4, "Bader_charge_e": 0.46, "moment_muB": 1.51}, "top_over_the_lowest_form_eV": {"r²SCAN": 2.03}}, {"hop": 4, "between_forms": ["one that isn't listed", "one that isn't listed"], "atoms_that_move_A": [["Ru", 2.39]], "Ru_at_the_top": {"height_A": 1.09, "neighbours_A": {"Ir": [2.39, 2.51, 2.52]}, "next_atom_beyond_those_A": 2.91, "Voronoi_volume_A3": 18.7, "Bader_charge_e": 0.49, "moment_muB": 1.49}, "top_over_the_lowest_form_eV": {"r²SCAN": 2.06}}, {"hop": 5, "between_forms": ["C", "F"], "atoms_that_move_A": [["Ru", 2.74]], "Ru_at_the_top": {"height_A": 0.81, "neighbours_A": {"Ir": [2.46, 2.46, 2.47, 2.58, 2.62, 2.79, 2.85]}, "next_atom_beyond_those_A": 3.22, "Voronoi_volume_A3": 17.2, "Bader_charge_e": 0.38, "moment_muB": 0.77}, "top_over_its_two_ends_eV": {"r²SCAN": [1.81, 1.66]}, "top_over_the_lowest_form_eV": {"r²SCAN": 2.19}}, {"hop": 6, "between_forms": ["E", "F"], "atoms_that_move_A": [["Ir", 2.73]], "Ir_at_the_top": {"height_A": 0.77, "neighbours_A": {"Ir": [2.47, 2.49, 2.5, 2.58, 2.83, 2.88, 3.14], "Ru": [2.61]}, "next_atom_beyond_those_A": 3.46, "Voronoi_volume_A3": 17.4, "Bader_charge_e": -0.04}, "top_over_its_two_ends_eV": {"r²SCAN": [1.79, 1.67]}, "top_over_the_lowest_form_eV": {"r²SCAN": 2.2}}], "lowest_route_along_[1-10]": {"hops_in_a_repeat": 8, "repeat_A": {"[1-10]": 2.72, "[22-1]": 0.0}, "highest_hop": 2, "migration_barrier_eV": {"r²SCAN": 1.51, "PBEsol": 1.5, "RPBE": 1.33}}, "lowest_route_along_[22-1]": {"hops_in_a_repeat": 24, "repeat_A": {"[1-10]": 0.0, "[22-1]": 11.54}, "highest_hop": 6, "migration_barrier_eV": {"r²SCAN": 2.2, "PBEsol": 2.13, "RPBE": 1.96}}}, {"defect": "Ru as an interstitial, or on a site beside an interstitial Ir atom", "searched": {"PET-MAD": {"starts": 229, "forms": 135, "paths": 938}, "r²SCAN": {"forms": 22, "paths": 14, "further_tops_looked_at": 10}}, "forms": [{"form": "A", "Ru": {"height_A": 1.71, "neighbours_A": {"Ir": [2.61, 2.63, 2.66, 2.68, 2.68, 2.69, 2.69, 2.7, 2.72, 2.72, 2.73, 2.91]}, "next_atom_beyond_those_A": 3.72, "Voronoi_volume_A3": 13.9, "from_the_nearest_Ir_site_A": 0.04, "Bader_charge_e": 0.4}, "Ir_atom_farthest_off_a_site": {"height_A": 1.36, "neighbours_A": {"Ir": [2.43, 2.43, 2.6, 2.6, 2.61, 2.62, 2.67, 2.68, 2.79]}, "next_atom_beyond_those_A": 3.76, "Voronoi_volume_A3": 14.3, "from_the_nearest_Ir_site_A": 1.48}, "Ru_to_that_A": 4.64, "host_atoms_well_off_their_sites": 3, "over_the_lowest_form_eV": {"r²SCAN": 0.0}}, {"form": "B", "Ru": {"height_A": 0.48, "neighbours_A": {"Ir": [2.68, 2.68, 2.71, 2.73, 2.74, 2.76, 2.77, 2.77, 2.78, 2.82, 2.85, 2.95, 3.2]}, "next_atom_beyond_those_A": 3.95, "Voronoi_volume_A3": 15.0, "from_the_nearest_Ir_site_A": 0.12, "Bader_charge_e": 0.37}, "Ir_atom_farthest_off_a_site": {"height_A": 1.36, "neighbours_A": {"Ir": [2.43, 2.43, 2.6, 2.6, 2.61, 2.61, 2.67, 2.68, 2.79]}, "next_atom_beyond_those_A": 3.76, "Voronoi_volume_A3": 14.2, "from_the_nearest_Ir_site_A": 1.48}, "Ru_to_that_A": 6.06, "host_atoms_well_off_their_sites": 3, "over_the_lowest_form_eV": {"r²SCAN": 0.05}}, {"form": "C", "Ru": {"height_A": 1.72, "neighbours_A": {"Ir": [2.6, 2.62, 2.65, 2.66, 2.67, 2.69, 2.69, 2.69, 2.7, 2.74, 2.99, 3.04]}, "next_atom_beyond_those_A": 3.7, "Voronoi_volume_A3": 14.2, "from_the_nearest_Ir_site_A": 0.05, "Bader_charge_e": 0.38}, "Ir_atom_farthest_off_a_site": {"height_A": 1.36, "neighbours_A": {"Ir": [2.43, 2.43, 2.6, 2.6, 2.61, 2.62, 2.67, 2.68, 2.79]}, "next_atom_beyond_those_A": 3.77, "Voronoi_volume_A3": 14.2, "from_the_nearest_Ir_site_A": 1.48}, "Ru_to_that_A": 6.04, "host_atoms_well_off_their_sites": 3, "over_the_lowest_form_eV": {"r²SCAN": 0.08}}, {"form": "D", "Ru": {"height_A": 1.74, "neighbours_A": {"Ir": [2.52, 2.6, 2.64, 2.65, 2.67, 2.67, 2.67, 2.71, 2.77, 2.79, 2.79, 2.85]}, "next_atom_beyond_those_A": 3.69, "Voronoi_volume_A3": 13.7, "from_the_nearest_Ir_site_A": 0.16, "Bader_charge_e": 0.39}, "Ir_atom_farthest_off_a_site": {"height_A": 0.45, "neighbours_A": {"Ir": [2.39, 2.41, 2.42, 2.48, 2.49, 2.78, 2.8, 2.8]}, "next_atom_beyond_those_A": 3.36, "Voronoi_volume_A3": 14.1, "from_the_nearest_Ir_site_A": 1.81}, "Ru_to_that_A": 4.7, "host_atoms_well_off_their_sites": 1, "over_the_lowest_form_eV": {"r²SCAN": 0.35}}, {"form": "E", "Ru": {"height_A": 1.18, "neighbours_A": {"Ir": [2.37, 2.43, 2.5, 2.54, 2.56, 2.74, 2.84, 2.89, 3.03, 3.06]}, "next_atom_beyond_those_A": 3.55, "Voronoi_volume_A3": 14.5, "from_the_nearest_Ir_site_A": 1.31, "Bader_charge_e": 0.36}, "Ir_atom_farthest_off_a_site": {"height_A": 2.2, "neighbours_A": {"Ru": [2.37], "Ir": [2.43, 2.45, 2.62, 2.7, 2.75, 2.75]}, "next_atom_beyond_those_A": 3.32, "Voronoi_volume_A3": 15.6, "from_the_nearest_Ir_site_A": 1.34}, "Ru_to_that_A": 2.37, "host_atoms_well_off_their_sites": 2, "over_the_lowest_form_eV": {"r²SCAN": 0.38}}, {"form": "F", "Ru": {"height_A": 0.66, "neighbours_A": {"Ir": [2.35, 2.52, 2.52, 2.56, 2.58, 2.58, 2.65, 2.65, 2.76, 2.76]}, "next_atom_beyond_those_A": 3.42, "Voronoi_volume_A3": 13.2, "from_the_nearest_Ir_site_A": 0.58, "Bader_charge_e": 0.34}, "Ir_atom_farthest_off_a_site": {"height_A": 0.45, "neighbours_A": {"Ru": [2.35], "Ir": [2.41, 2.42, 2.49, 2.49, 2.79, 2.79, 2.8]}, "next_atom_beyond_those_A": 3.33, "Voronoi_volume_A3": 14.0, "from_the_nearest_Ir_site_A": 1.78}, "Ru_to_that_A": 2.35, "host_atoms_well_off_their_sites": 1, "over_the_lowest_form_eV": {"r²SCAN": 0.38}}, {"form": "G", "Ru": {"height_A": 2.26, "neighbours_A": {"Ir": [2.64, 2.7, 2.72, 2.72, 2.73, 2.73, 2.74, 2.74, 2.75, 2.76, 2.9]}, "next_atom_beyond_those_A": 3.75, "Voronoi_volume_A3": 15.5, "from_the_nearest_Ir_site_A": 0.06, "Bader_charge_e": 0.4}, "Ir_atom_farthest_off_a_site": {"height_A": 0.46, "neighbours_A": {"Ir": [2.38, 2.42, 2.42, 2.48, 2.49, 2.78, 2.8, 2.8]}, "next_atom_beyond_those_A": 3.35, "Voronoi_volume_A3": 14.1, "from_the_nearest_Ir_site_A": 1.82}, "Ru_to_that_A": 4.47, "host_atoms_well_off_their_sites": 1, "over_the_lowest_form_eV": {"r²SCAN": 0.44}}, {"form": "H", "Ru": {"height_A": 0.82, "neighbours_A": {"Ir": [2.39, 2.43, 2.46, 2.49, 2.52, 2.59, 2.65, 2.81]}, "next_atom_beyond_those_A": 3.08, "Voronoi_volume_A3": 14.3, "from_the_nearest_Ir_site_A": 0.83, "Bader_charge_e": 0.36}, "Ir_atom_farthest_off_a_site": {"height_A": 0.5, "neighbours_A": {"Ir": [2.41, 2.48, 2.51, 2.52, 2.52, 2.64, 2.68, 2.69, 2.73]}, "next_atom_beyond_those_A": 3.14, "Voronoi_volume_A3": 13.6, "from_the_nearest_Ir_site_A": 1.62}, "Ru_to_that_A": 3.5, "host_atoms_well_off_their_sites": 3, "over_the_lowest_form_eV": {"r²SCAN": 2.27}}], "lowest_form_over_the_lowest_state_of_Ru_here_eV": {"r²SCAN": 2.3, "PBEsol": 2.55, "RPBE": 2.13}, "main_hops": [{"hop": 1, "between_forms": ["one that isn't listed", "G"], "atoms_that_move_A": [["Ir", 1.13], ["Ir", 1.0], ["Ir", 0.98]], "Ir_at_the_top": {"height_A": 1.28, "neighbours_A": {"Ir": [2.35, 2.4, 2.47, 2.55, 2.68, 2.72, 2.73, 2.84]}, "next_atom_beyond_those_A": 3.2, "Voronoi_volume_A3": 14.6, "Bader_charge_e": 0.02}, "top_over_the_lowest_form_eV": {"r²SCAN": 0.65}}, {"hop": 2, "between_forms": ["one that isn't listed", "one that isn't listed"], "atoms_that_move_A": [["Ru", 1.36], ["Ir", 1.32], ["Ir", 0.98]], "Ru_at_the_top": {"height_A": 2.38, "neighbours_A": {"Ir": [2.34, 2.48, 2.52, 2.6, 2.63, 2.73, 2.82, 2.85, 2.97]}, "next_atom_beyond_those_A": 3.31, "Voronoi_volume_A3": 14.8, "Bader_charge_e": 0.4}, "top_over_the_lowest_form_eV": {"r²SCAN": 0.68}}, {"hop": 3, "between_forms": ["E", "one that isn't listed"], "atoms_that_move_A": [["Ir", 1.33], ["Ir", 1.31], ["Ru", 0.99]], "Ru_at_the_top": {"height_A": 0.97, "neighbours_A": {"Ir": [2.34, 2.35, 2.46, 2.51, 2.61, 2.63, 2.76, 2.82]}, "next_atom_beyond_those_A": 3.11, "Voronoi_volume_A3": 13.7, "Bader_charge_e": 0.32}, "top_over_the_lowest_form_eV": {"r²SCAN": 0.71}}, {"hop": 4, "between_forms": ["G", "E"], "atoms_that_move_A": [["Ir", 1.4], ["Ru", 1.37], ["Ir", 1.01]], "Ru_at_the_top": {"height_A": 1.86, "neighbours_A": {"Ir": [2.5, 2.62, 2.64, 2.67, 2.67, 2.75, 2.86, 2.92, 3.04, 3.05, 3.19, 3.19, 3.2]}, "next_atom_beyond_those_A": 3.73, "Voronoi_volume_A3": 15.7, "Bader_charge_e": 0.42}, "top_over_its_two_ends_eV": {"r²SCAN": [0.27, 0.33]}, "top_over_the_lowest_form_eV": {"r²SCAN": 0.72}}, {"hop": 5, "between_forms": ["one that isn't listed", "one that isn't listed"], "atoms_that_move_A": [["Ru", 1.8], ["Ir", 1.52], ["Ir", 1.52], ["Ir", 0.99], ["Ir", 0.86]], "Ru_at_the_top": {"height_A": 2.19, "neighbours_A": {"Ir": [2.23, 2.3, 2.43, 2.46, 2.47]}, "next_atom_beyond_those_A": 2.72, "Voronoi_volume_A3": 13.5, "Bader_charge_e": 0.31}, "top_over_the_lowest_form_eV": {"r²SCAN": 3.08}}, {"hop": 6, "between_forms": ["H", "D"], "atoms_that_move_A": [["Ru", 2.21], ["Ir", 1.74]], "Ru_at_the_top": {"height_A": 1.25, "neighbours_A": {"Ir": [2.4, 2.42, 2.47, 2.49, 2.55, 2.66, 2.68, 2.9]}, "next_atom_beyond_those_A": 3.09, "Voronoi_volume_A3": 15.0, "Bader_charge_e": 0.39}, "top_over_its_two_ends_eV": {"r²SCAN": [0.83, 2.76]}, "top_over_the_lowest_form_eV": {"r²SCAN": 3.1}}, {"hop": 7, "between_forms": ["F", "H"], "atoms_that_move_A": [["Ir", 2.21], ["Ir", 1.76]], "Ir_at_the_top": {"height_A": 1.21, "neighbours_A": {"Ru": [2.39], "Ir": [2.46, 2.49, 2.5, 2.6, 2.69, 2.73, 2.84, 2.98]}, "next_atom_beyond_those_A": 3.4, "Voronoi_volume_A3": 15.2, "Bader_charge_e": 0.0}, "top_over_its_two_ends_eV": {"r²SCAN": [2.73, 0.84]}, "top_over_the_lowest_form_eV": {"r²SCAN": 3.11}}], "lowest_route_along_[1-10]": {"hops_in_a_repeat": 10, "repeat_A": {"[1-10]": 5.44, "[22-1]": 0.0}, "highest_hop": 4, "migration_barrier_eV": {"r²SCAN": 0.72, "PBEsol": 0.56, "RPBE": 0.59}}, "lowest_route_along_[22-1]": {"hops_in_a_repeat": 14, "repeat_A": {"[1-10]": 0.0, "[22-1]": 11.54}, "highest_hop": 7, "migration_barrier_eV": {"r²SCAN": 3.11, "PBEsol": 3.12, "RPBE": 2.82}}}], "result": {"in the perfect crystal": {"carried_in_r²SCAN_by": "Ru in place of Ir, with one Ir vacancy", "activation_energy_eV": {"r²SCAN": 4.42, "PBEsol": 4.9, "RPBE": 4.26}}, "along [1-10]": {"carried_in_r²SCAN_by": "Ru in place of Ir, with one Ir vacancy", "activation_energy_eV": {"r²SCAN": 2.7, "PBEsol": 2.91, "RPBE": 2.46}}, "along [22-1]": {"carried_in_r²SCAN_by": "Ru in place of Ir, with one Ir vacancy", "activation_energy_eV": {"r²SCAN": 3.39, "PBEsol": 3.54, "RPBE": 3.1}}, "segregation_energy_eV_negative_if_bound": {"r²SCAN": -0.02, "PBEsol": -0.02, "RPBE": -0.02}, "easiest_top_over_the_lowest_state_in_the_perfect_crystal_eV": {"r²SCAN": 2.69, "PBEsol": 2.89, "RPBE": 2.45}, "easiest_direction_less_the_perfect_crystal_eV": {"r²SCAN": -1.72, "PBEsol": -1.99, "RPBE": -1.79}, "agreement": "The methods agree on the sign. In r²SCAN, PBEsol and RPBE the activation energy is lower along the boundary. They span 0.27 eV, or 14% of the largest.", "with_the_segregation_energy_counted": {"about": "That difference plus the segregation energy is the change in the activation energy of the flux of Ru, while it's dilute and in equilibrium with the perfect crystal. A strongly bound one soon fills its sites, and then gains less.", "easiest_direction_less_the_perfect_crystal_eV": {"r²SCAN": -1.73, "PBEsol": -2.01, "RPBE": -1.81}, "agreement": "The methods agree on the sign. In r²SCAN, PBEsol and RPBE that flux has a lower activation energy along the boundary. They span 0.28 eV, or 14% of the largest."}, "log10_rates": {"about": "The common logarithm of (kT/h) exp(−E/kT), per second, with that activation energy as E. The prefactor is assumed, and entropies and correlation are left out, so it may be off by a few powers of ten.", "at_100_C": {"easiest direction": {"r²SCAN": -23.6, "PBEsol": -26.4, "RPBE": -20.3, "spread": 6.1}, "perfect crystal": {"r²SCAN": -46.8, "PBEsol": -53.3, "RPBE": -44.6, "spread": 8.7}}, "at_400_C": {"easiest direction": {"r²SCAN": -7.1, "PBEsol": -8.6, "RPBE": -5.3, "spread": 3.3}, "perfect crystal": {"r²SCAN": -19.9, "PBEsol": -23.5, "RPBE": -18.7, "spread": 4.8}}}}, "structures": {"of": "Ru in place of Ir, with one Ir vacancy, at the boundary, relaxed in r²SCAN", "cell_A": [[10.8752, 0.0, 0.0], [5.4376, 11.5349, 0.0], [0.0, 0.0, 23.2829]], "boundary_at_z_A": 11.64, "symbols": "Ir Ir Ir Ir Ir Ir Ir Ir Ir Ir Ir Ir Ir Ir Ir Ir Ir Ir Ir Ir Ir Ir Ir Ir Ir Ir Ir Ir Ir Ir Ir Ir Ir Ir Ir Ir Ir Ir Ir Ir Ir Ir Ir Ir Ir Ir Ir Ir Ir Ir Ir Ir Ir Ir Ir Ir Ir Ir Ir Ir Ir Ir Ir Ir Ir Ir Ir Ir Ir Ir Ir Ir Ir Ir Ir Ir Ir Ir Ir Ir Ir Ir Ir Ir Ir Ir Ir Ir Ir Ir Ir Ir Ir Ir Ir Ir Ir Ir Ir Ir Ir Ir Ir Ir Ir Ir Ir Ir Ir Ir Ir Ir Ir Ir Ir Ir Ir Ir Ir Ir Ir Ir Ir Ir Ir Ir Ir Ir Ir Ir Ir Ir Ir Ir Ir Ir Ir Ir Ir Ir Ir Ir Ir Ir Ir Ir Ir Ir Ir Ir Ir Ir Ir Ir Ir Ir Ir Ir Ir Ir Ir Ir Ir Ir Ir Ir Ir Ir Ir Ir Ir Ir Ir Ir Ir Ir Ir Ir Ir Ir Ir Ir Ir Ir Ir Ir Ir Ir Ir Ir Ir Ir Ir Ir Ir Ir Ir Ir Ru", "lowest_form_A": [[2.04, 9.46, 0.51], [0.68, 4.57, 0.57], [0.68, 0.23, 0.78], [0.68, 7.23, 1.7], [2.04, 2.5, 1.78], [2.04, 4.4, 21.48], [0.68, 8.8, 21.66], [2.04, 1.82, 22.41], [2.04, 6.69, 22.83], [4.76, 9.46, 0.51], [3.4, 4.57, 0.57], [3.4, 0.23, 0.78], [3.4, 7.23, 1.7], [4.76, 2.5, 1.78], [4.76, 4.4, 21.48], [3.4, 8.8, 21.66], [4.76, 1.82, 22.41], [4.76, 6.69, 22.83], [7.48, 9.46, 0.51], [6.12, 4.57, 0.57], [6.12, 0.23, 0.78], [6.12, 7.23, 1.7], [7.48, 2.5, 1.78], [7.48, 4.4, 21.48], [6.12, 8.8, 21.66], [7.48, 1.82, 22.41], [7.48, 6.69, 22.83], [10.2, 9.46, 0.51], [8.84, 4.57, 0.57], [8.84, 0.23, 0.78], [8.84, 7.23, 1.7], [10.2, 2.5, 1.78], [10.2, 4.4, 21.48], [8.84, 8.8, 21.66], [10.2, 1.82, 22.41], [10.2, 6.69, 22.83], [0.68, 9.69, 2.73], [2.04, 5.19, 2.89], [0.68, 0.72, 3.39], [2.04, 7.76, 3.96], [0.68, 3.27, 4.19], [2.04, 10.37, 4.9], [0.68, 5.84, 5.21], [2.04, 1.36, 5.63], [0.68, 8.43, 6.22], [2.04, 3.89, 6.47], [0.68, 10.96, 7.14], [2.04, 6.51, 7.5], [0.68, 1.95, 7.93], [2.04, 9.04, 8.53], [0.69, 4.56, 8.66], [2.04, 0.09, 9.45], [0.68, 7.12, 9.85], [2.06, 2.71, 10.07], [0.68, 9.71, 10.77], [0.68, 4.84, 11.2], [0.68, 2.07, 12.17], [2.04, 6.96, 12.22], [2.02, 11.32, 12.43], [2.05, 4.29, 13.37], [0.68, 9.06, 13.4], [2.02, 1.86, 14.39], [0.68, 6.33, 14.54], [2.03, 10.84, 15.02], [2.04, 8.27, 15.82], [0.68, 1.17, 16.54], [2.04, 5.68, 16.84], [0.67, 10.18, 17.25], [2.04, 3.1, 17.84], [0.69, 7.63, 18.09], [2.05, 0.57, 18.76], [0.68, 5.02, 19.13], [2.04, 9.58, 19.54], [0.68, 2.5, 20.16], [2.04, 6.96, 20.28], [0.68, 11.44, 21.08], [3.4, 9.69, 2.73], [4.76, 5.19, 2.89], [3.4, 0.72, 3.39], [4.76, 7.76, 3.96], [3.4, 3.27, 4.19], [4.76, 10.37, 4.9], [3.4, 5.84, 5.21], [4.76, 1.36, 5.63], [3.4, 8.44, 6.22], [4.76, 3.89, 6.47], [3.4, 10.97, 7.15], [4.76, 6.51, 7.5], [3.4, 1.95, 7.92], [4.76, 9.04, 8.53], [3.4, 4.56, 8.65], [4.76, 0.09, 9.44], [3.4, 7.12, 9.85], [4.76, 2.72, 10.05], [3.4, 9.7, 10.78], [3.4, 4.84, 11.2], [3.44, 2.1, 12.26], [4.76, 6.95, 12.22], [4.76, 11.31, 12.42], [4.76, 4.24, 13.38], [3.4, 9.04, 13.44], [3.4, 6.34, 14.52], [4.76, 10.82, 15.02], [3.4, 3.75, 15.59], [4.76, 8.26, 15.81], [3.42, 1.18, 16.47], [4.76, 5.69, 16.83], [3.4, 10.17, 17.26], [4.76, 3.08, 17.82], [3.4, 7.65, 18.1], [4.76, 0.56, 18.76], [3.4, 5.01, 19.13], [4.76, 9.58, 19.54], [3.4, 2.49, 20.16], [4.76, 6.96, 20.28], [3.39, 11.44, 21.05], [6.12, 9.69, 2.73], [7.48, 5.19, 2.89], [6.12, 0.72, 3.39], [7.48, 7.76, 3.96], [6.12, 3.27, 4.19], [7.48, 10.37, 4.9], [6.12, 5.84, 5.21], [7.48, 1.36, 5.63], [6.12, 8.44, 6.22], [7.48, 3.89, 6.47], [6.12, 10.97, 7.15], [7.48, 6.51, 7.5], [6.12, 1.95, 7.92], [7.48, 9.04, 8.53], [6.12, 4.56, 8.65], [7.48, 0.09, 9.45], [6.12, 7.12, 9.85], [7.45, 2.71, 10.07], [6.12, 9.7, 10.78], [6.11, 4.84, 11.2], [6.08, 2.09, 12.26], [7.47, 6.96, 12.22], [7.5, 11.32, 12.42], [7.46, 4.3, 13.36], [6.12, 9.04, 13.44], [7.49, 1.86, 14.38], [6.11, 6.34, 14.52], [7.49, 10.84, 15.02], [6.1, 3.74, 15.59], [7.48, 8.27, 15.82], [6.09, 1.18, 16.47], [7.47, 5.69, 16.84], [6.12, 10.17, 17.26], [7.48, 3.1, 17.84], [6.11, 7.64, 18.1], [7.46, 0.57, 18.76], [6.11, 5.01, 19.12], [7.48, 9.58, 19.54], [6.11, 2.49, 20.15], [7.48, 6.96, 20.28], [6.12, 11.44, 21.05], [8.84, 9.69, 2.73], [10.2, 5.18, 2.89], [8.84, 0.72, 3.39], [10.2, 7.76, 3.97], [8.84, 3.27, 4.19], [10.2, 10.37, 4.9], [8.84, 5.84, 5.21], [10.2, 1.36, 5.64], [8.84, 8.43, 6.22], [10.2, 3.89, 6.48], [8.84, 10.96, 7.14], [10.2, 6.5, 7.51], [8.83, 1.95, 7.93], [10.2, 9.03, 8.53], [8.83, 4.56, 8.66], [10.2, 0.09, 9.45], [8.84, 7.12, 9.85], [10.2, 2.72, 10.04], [8.84, 9.71, 10.77], [8.84, 4.84, 11.2], [8.84, 2.07, 12.16], [10.2, 6.96, 12.22], [10.2, 11.34, 12.44], [10.2, 4.3, 13.36], [8.84, 9.05, 13.41], [10.2, 1.85, 14.38], [8.84, 6.34, 14.53], [10.2, 10.85, 15.0], [8.85, 3.77, 15.61], [10.2, 8.29, 15.8], [8.83, 1.16, 16.54], [10.2, 5.71, 16.83], [8.85, 10.18, 17.25], [10.2, 3.1, 17.84], [8.82, 7.63, 18.09], [10.2, 0.57, 18.78], [8.84, 5.02, 19.13], [10.2, 9.58, 19.54], [8.84, 2.5, 20.16], [10.2, 6.96, 20.27], [8.84, 11.44, 21.08], [0.68, 3.76, 15.6]], "top_of_the_easiest_route_A": [[2.04, 9.46, 0.51], [0.68, 4.57, 0.57], [0.68, 0.23, 0.78], [0.68, 7.23, 1.7], [2.04, 2.5, 1.78], [2.04, 4.4, 21.48], [0.68, 8.8, 21.66], [2.04, 1.82, 22.41], [2.04, 6.69, 22.83], [4.76, 9.46, 0.51], [3.4, 4.57, 0.57], [3.4, 0.23, 0.78], [3.4, 7.23, 1.7], [4.76, 2.5, 1.78], [4.76, 4.4, 21.48], [3.4, 8.8, 21.66], [4.76, 1.82, 22.41], [4.76, 6.69, 22.83], [7.48, 9.46, 0.51], [6.12, 4.57, 0.57], [6.12, 0.23, 0.78], [6.12, 7.23, 1.7], [7.48, 2.5, 1.78], [7.48, 4.4, 21.48], [6.12, 8.8, 21.66], [7.48, 1.82, 22.41], [7.48, 6.69, 22.83], [10.2, 9.46, 0.51], [8.84, 4.57, 0.57], [8.84, 0.23, 0.78], [8.84, 7.23, 1.7], [10.2, 2.5, 1.78], [10.2, 4.4, 21.48], [8.84, 8.8, 21.66], [10.2, 1.82, 22.41], [10.2, 6.69, 22.83], [0.69, 9.69, 2.73], [2.04, 5.18, 2.88], [0.68, 0.71, 3.39], [2.04, 7.76, 3.96], [0.68, 3.26, 4.18], [2.04, 10.37, 4.89], [0.68, 5.83, 5.2], [2.04, 1.36, 5.62], [0.68, 8.44, 6.22], [2.03, 3.88, 6.46], [0.69, 10.96, 7.15], [2.04, 6.5, 7.48], [0.68, 1.93, 7.9], [2.06, 9.04, 8.52], [0.67, 4.55, 8.64], [0.68, 7.11, 9.8], [2.04, 2.72, 10.0], [0.68, 9.67, 10.79], [0.68, 4.85, 11.19], [0.71, 2.22, 12.17], [2.04, 7.0, 12.16], [2.16, 11.33, 12.32], [2.05, 4.34, 13.36], [0.68, 9.07, 13.45], [2.03, 1.84, 14.35], [0.68, 6.38, 14.5], [2.06, 10.84, 15.0], [0.68, 3.77, 15.6], [2.04, 8.28, 15.83], [0.68, 1.17, 16.53], [2.04, 5.7, 16.83], [0.68, 10.18, 17.26], [2.04, 3.1, 17.85], [0.68, 7.64, 18.1], [2.04, 0.57, 18.78], [0.68, 5.02, 19.12], [2.04, 9.58, 19.53], [0.68, 2.49, 20.16], [2.04, 6.96, 20.28], [0.68, 11.44, 21.08], [3.4, 9.69, 2.72], [4.76, 5.18, 2.88], [3.4, 0.71, 3.38], [4.76, 7.76, 3.97], [3.4, 3.26, 4.18], [4.76, 10.37, 4.9], [3.39, 5.81, 5.2], [4.76, 1.35, 5.63], [3.4, 8.44, 6.21], [4.76, 3.88, 6.46], [3.42, 10.96, 7.18], [4.76, 6.5, 7.48], [3.39, 1.92, 7.91], [4.76, 9.06, 8.54], [3.4, 4.55, 8.63], [4.74, 0.06, 9.47], [3.4, 7.06, 9.78], [4.76, 2.72, 10.01], [3.37, 9.53, 10.82], [3.41, 4.84, 11.19], [3.4, 2.1, 12.16], [4.76, 7.1, 12.14], [4.76, 4.3, 13.35], [3.39, 9.03, 13.52], [4.76, 1.83, 14.36], [3.41, 6.38, 14.5], [4.76, 10.85, 15.02], [3.4, 3.77, 15.6], [4.76, 8.29, 15.81], [3.4, 1.16, 16.53], [4.76, 5.7, 16.84], [3.4, 10.18, 17.26], [4.76, 3.1, 17.85], [3.4, 7.64, 18.1], [4.76, 0.57, 18.78], [3.4, 5.02, 19.13], [4.76, 9.58, 19.54], [3.4, 2.49, 20.16], [4.76, 6.96, 20.28], [3.4, 11.44, 21.08], [6.12, 9.69, 2.73], [7.48, 5.18, 2.88], [6.11, 0.71, 3.38], [7.47, 7.75, 3.96], [6.12, 3.26, 4.18], [7.48, 10.37, 4.89], [6.12, 5.81, 5.2], [7.48, 1.36, 5.62], [6.12, 8.44, 6.22], [7.48, 3.88, 6.46], [6.11, 10.97, 7.2], [7.48, 6.5, 7.48], [6.12, 1.92, 7.9], [7.45, 9.05, 8.53], [6.12, 4.54, 8.63], [7.53, 0.06, 9.47], [6.12, 7.06, 9.78], [7.48, 2.71, 10.0], [6.15, 9.52, 10.83], [6.11, 4.84, 11.19], [6.12, 2.11, 12.16], [7.48, 7.01, 12.16], [7.36, 11.32, 12.32], [7.47, 4.34, 13.36], [6.13, 9.03, 13.53], [7.49, 1.83, 14.35], [6.11, 6.38, 14.5], [7.46, 10.84, 15.01], [6.12, 3.77, 15.6], [7.48, 8.28, 15.83], [6.12, 1.17, 16.53], [7.48, 5.7, 16.83], [6.12, 10.18, 17.26], [7.48, 3.1, 17.85], [6.12, 7.64, 18.1], [7.48, 0.57, 18.78], [6.12, 5.02, 19.13], [7.47, 9.58, 19.53], [6.12, 2.49, 20.16], [7.48, 6.96, 20.28], [6.12, 11.44, 21.08], [8.83, 9.69, 2.73], [10.2, 5.18, 2.88], [8.84, 0.71, 3.39], [10.2, 7.76, 3.97], [8.84, 3.26, 4.18], [10.2, 10.37, 4.89], [8.84, 5.83, 5.2], [10.2, 1.35, 5.65], [8.83, 8.44, 6.22], [10.19, 3.88, 6.46], [8.82, 10.96, 7.17], [10.2, 6.5, 7.48], [8.84, 1.93, 7.9], [10.2, 9.04, 8.52], [8.85, 4.55, 8.64], [10.21, 0.08, 11.56], [8.84, 7.11, 9.8], [10.2, 2.65, 10.01], [8.84, 9.67, 10.78], [8.84, 4.85, 11.19], [8.82, 2.22, 12.17], [10.2, 7.0, 12.18], [10.2, 11.33, 12.37], [10.2, 4.32, 13.35], [8.84, 9.07, 13.45], [10.2, 1.83, 14.36], [8.84, 6.38, 14.5], [10.2, 10.84, 15.02], [8.84, 3.77, 15.6], [10.2, 8.28, 15.82], [8.84, 1.17, 16.53], [10.2, 5.7, 16.83], [8.84, 10.18, 17.26], [10.2, 3.1, 17.86], [8.84, 7.64, 18.1], [10.2, 0.57, 18.78], [8.84, 5.02, 19.12], [10.2, 9.58, 19.54], [8.84, 2.5, 20.16], [10.2, 6.96, 20.28], [8.84, 11.44, 21.08], [2.0, 0.06, 9.47]]}, "notes_on_the_results": {"doubts": ["For Ru in place of Ir, with one Ir vacancy, in the perfect crystal: the final single point at its highest point in any direction is magnetic, which lowers it by 0.11 eV in r²SCAN, and it wasn't relaxed in that state."]}, "run_times": ["search for forms and paths on the learned potential PET-MAD, 26 runs (107 to 201 atoms): 2 to 4,686 s each on 8 vCPUs (AMD EPYC, Intel Xeon).", "search for forms and paths on the learned potential PET-MAD, 2 runs (199 to 201 atoms): 5,820 to 15,248 s each on 16 vCPUs (AMD EPYC).", "force constants on the learned potential PET-MAD, from which DFT's optimiser starts, 45 runs (199 to 201 atoms): 60 to 413 s each on 8 vCPUs (AMD EPYC, Intel Xeon).", "r²SCAN relaxations of forms, paths and saddles in the DFT code, 47 runs (199 to 201 atoms): 18 to 567 s each on one H100.", "r²SCAN single point, with a search for lower electronic states, in the DFT code, 36 runs (107 to 201 atoms): 45 to 116 s each on one H100.", "PBEsol stresses of the perfect crystal, for its lattice, in the DFT code (1 atoms): 5 s on 16 vCPUs (AMD EPYC).", "PBEsol single point, with a search for lower electronic states, in the DFT code, 14 runs (199 to 201 atoms): 32 to 44 s each on one H100.", "RPBE stresses of the perfect crystal, for its lattice, in the DFT code (1 atoms): 5 s on 16 vCPUs (AMD EPYC).", "RPBE single point, with a search for lower electronic states, in the DFT code, 14 runs (199 to 201 atoms): 32 to 46 s each on one H100.", "r²SCAN relaxations of forms, paths and saddles in the DFT code (199 atoms): 5,330 s on 16 vCPUs (AMD EPYC 9755).", "r²SCAN single point, with a search for lower electronic states, in the DFT code, 2 runs (108 to 200 atoms): 49 to 76 s each on one H200.", "r²SCAN relaxations of forms, paths and saddles in the DFT code, 7 runs (107 to 108 atoms): 342 to 1,075 s each on 8 vCPUs (AMD EPYC 9755, Intel Xeon).", "r²SCAN single point, with a search for lower electronic states, in the DFT code (108 atoms): 365 s on 16 vCPUs (AMD EPYC).", "PBEsol single point, with a search for lower electronic states, in the DFT code, 5 runs (107 to 108 atoms): 206 to 505 s each on 8 vCPUs (AMD EPYC, AMD EPYC 9755).", "RPBE single point, with a search for lower electronic states, in the DFT code, 5 runs (107 to 108 atoms): 249 to 1,251 s each on 8 vCPUs (AMD EPYC, AMD EPYC 9755)."]}